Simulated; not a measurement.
{"material": "amorphous SiO₂/largely crystalline HfO₂ with an oxide layer of 75% Ge and 25% In", "family": "dipole layers between amorphous silica and largely crystalline hafnia", "design": {"dopant": "In", "codopant": "Ge", "share": 75}, "added_cations_1e14_per_cm2": {"Ge": 5.44, "In": 1.81}, "method": "Learned potentials made this structure. NEP89 quenched the two films, and PET-MAD relaxed them, and then, with every mass set to 25 u, melted the middle of the stack at 5000 K, held it at 3200 K for 4.5 ps, cooled it to 1400 K in 9 ps and then to 100 K, and relaxed it. r²SCAN in our DFT code at 500 eV (PAW, Γ point, dipole correction) then relaxed it for up to 12 steps, towards 0.12 eV/Å. Atoms tagged 0 stayed where the potentials put them, and those tagged 2 moved as one body. The undoped stacks' and crystalline oxides' values were calculated beforehand in our DFT code, with the same PAW files. A threshold shift is the vacuum step of a blank, which is the same stack with a layer of HfO₂, less this stack's.", "check_against_measurements": {"summary": "This method missed its check against measured shifts twice. At first, against the stack with no layer, only three of La, Al, Y, Mg and Sc had the right sign, where four were asked. The blank was brought in after that, and Ti, Ta, Sr and three lanthanides were tried, the last with Y standing in for them in the melt. Differences between layers were then 0.32 V off (root mean square), where 0.25 was allowed and predicting no change gives 0.44. Against the blank, ten of the 11 shifts were too negative, and two of the three measured as positive weren't reproduced. The most negative shift was about twice the largest reported for it, and for the four new elements with negative measured shifts, differences were no better than predicting none. So the check supports a large change's direction, and not its size. Most measured doses are unknown, and two values are inferred from abstracts. The other elements, and the gap, thickness and energy, are unchecked.", "properties": {"threshold shift": {"bar": "missed, with differences between layers 0.32 V off, where 0.25 was allowed and predicting no change gives 0.44, and two of three measured positive shifts not reproduced", "least_change_taken_as_resolved": "0.75 V"}}}, "limits": "There is no silicon channel, gate metal or fixed charge, and the layer was put at the interface by hand. The potentials have no explicit long-range electrostatics. PET-MAD's energies favour large dipoles more than r²SCAN's do, so it probably exaggerates differences between layers. The slab's free faces can set its gap. The melt's height is fixed by an assumed volume for each oxide, which the added thickness mostly repeats.", "zero_of_the_shifts": "The blank only adds HfO₂ to HfO₂, which should shift nothing, yet its vacuum step lies 0.26 ± 0.05 V from that of the stack with no layer, for an unknown cause. So the zero of these shifts is unsure by about that much, and those from the blank were mostly more negative than the measured ones. This layer's mean shift is negative from the blank and positive from the stack with no layer, so the calculation doesn't show which way it moves a threshold.", "cells": 124, "threshold_shift_V": {"mean": -0.107, "standard_error": 0.071}, "added_thickness_angstrom": {"mean": 2.643, "standard_error": 0.028}, "slab_gap_r2SCAN_plus_HSE06_opening_eV": {"mean": 4.482, "standard_error": 0.04}, "energy_per_cation_from_crystalline_oxide_eV": {"mean": 0.327, "standard_error": 0.029}, "single_cells_shifts_V": [0.47, -0.88, -0.37, 0.01, -2.34, 0.58, 0.33, -0.46, -2.36, -0.19, -1.02, -0.58, 0.38, -0.24, -0.32, -0.78, -2.05, 0.76, 0.95, -1.69, 1.13, 0.84, -0.28, 0.62, -0.84, -0.31, -2.91, 0.74, -1.15, -0.06, 0.94, 0.32, -0.67, -1.04, -0.04, -0.25, -0.35, 0.25, 0.19, -0.98, 0.6, 0.15, 0.96, -0.29, 0.19, -0.51, 0.25, -0.37, 0.19, -0.1, 0.41, 1.0, 0.77, 0.53, 0.45, -0.09, -0.45, -0.61, 0.05, 0.22, -0.73, -1.27, -0.41, -0.01, -0.3, -0.21, -0.44, 0.53, 1.03, 1.93, 0.04, -0.25, -1.05, -0.53, -1.18, -0.5, 0.69, 0.09, -0.21, -0.26, -0.85, 0.02, 0.67, 0.59, 0.86, -0.59, 0.2, -0.76, -0.56, 1.72, -0.07, 0.5, -0.34, -2.16, 1.07, -0.8, -0.76, 0.13, -0.61, -0.42, -0.54, -0.34, 0.02, -0.11, 0.52, 0.08, 0.57, 0.27, -0.17, -0.34, -0.4, 0.42, 0.57, 0.18, -0.87, 0.62, 0.83, 0.0, -0.18, -0.45, -0.84, 0.92, 0.91, 0.59], "report": "Means over 124 cells, each ± its standard error. Learned potentials melted, quenched and relaxed them, and r²SCAN relaxed their middles further.\nLeft out: 3 because the gap was under 0.2 eV; 1 because an atom of the melt reached an outer face.\nThreshold shift from the blank: −0.11 ± 0.07 V. Single cells scatter by 0.79 V, with quartiles of −0.52, −0.09 and +0.48 V.\nThat is a dipole of −0.04 ± 0.03 D for each added cation, counted positive where the hafnia's side is positive.\nFrom the stack with no layer, the shift would be +0.17 ± 0.07 V. The check against measurements didn't settle which zero is better. The two zeros give opposite signs here.\nFormal ionic charges on the same atoms, with no electronic screening, would give −0.23 ± 0.32 V from the blank.\nIn 4 of the cells, HSE06 at fixed atoms moves the shift by −0.02 ± 0.01 V. That isn't included.\nNo measured shift was compared for Ge.\nNo measured shift was compared for In.\nGe: effective coordination number 4.1, with Ge–O bonds of 1.77 Å. Of its oxygens, 29% also bind Si and 55% Hf. Its depths have a standard deviation of 1.9 Å.\nIn: effective coordination number 4.5, with In–O bonds of 2.12 Å. Of its oxygens, 31% also bind Si and 57% Hf. Its depths have a standard deviation of 2.0 Å.\nAgainst the stack with no layer, Si–O–Si bridges change by −1.4 ± 0.2 a cell, and oxygens on just one Si by +2.9 ± 0.4. Against the blank, whose HfO₂ itself opens about two bridges, they change by +0.6 ± 0.2 and −1.2 ± 0.4.\nCells with an O–O bond: 2.\nThickness added to the stack with no layer: +2.64 ± 0.03 Å. The melt was held 2.53 Å taller, by an assumed 34.9 Å³ for each added cation with its oxygen, so this thickness mostly repeats an input.\nGap of the whole slab: 4.48 ± 0.04 eV, against 5.10 in the blank. It is r²SCAN's mean of 3.40 eV, plus the 1.08 eV that HSE06 adds in 4 of the cells.\nIn r²SCAN the highest filled state lies 95% on O, with 33% in the two unmelted outer layers. In r²SCAN the lowest empty state lies 56% on O, 20% on In, 11% on Ge, 9% on Hf, with 6% in the two unmelted outer layers. A state's shares are as our DFT code divides it among the atoms, and another division would give other shares.\nEnergy to take in a cation from GeO₂ (space group 136, relaxed in r²SCAN in VASP) and In₂O₃ (space group 206, relaxed in r²SCAN in VASP): +0.33 ± 0.03 eV. It includes what the fast quench leaves in the glass.\nr²SCAN's root mean square force on the melted atoms was 0.16 eV/Å before it relaxed them. The largest force left in a cell has a median of 0.10 eV/Å, and is at most 1.03.", "run_times": ["melt and quench of 2 cells with the learned potential PET-MAD, 64 runs (167 atoms): 2,345 to 8,513 s each on 4 vCPUs (AMD EPYC, Intel Xeon).", "r²SCAN relaxation in our DFT code, 126 runs (167 atoms): 116 to 744 s each on 16 vCPUs (AMD EPYC, Intel Xeon).", "HSE06 single point in our DFT code, 4 runs (167 atoms): 436 to 985 s each on 16 vCPUs (AMD EPYC, Intel Xeon).", "r²SCAN relaxation in our DFT code (167 atoms): 988 s on 16 vCPUs (Intel Xeon)."]}